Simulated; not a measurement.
{"formula": "ZrMnCoP2", "space_group": "I-4m2", "property": "relaxed structure and formation energy", "method": {"name": "r²SCAN", "program": "dft", "known_error": "On compounds other than oxides and halides in our tests, it missed measured formation enthalpies by 0.06 eV per atom and volumes by 1.6% on average. Its competing phases and elements may have used any of our builds. Put on one zero, their energies agreed within 0.13 meV per atom in nine of ten, but about one magnetic run in fifty ended in another state."}, "notes": ["A learned potential took the relaxation's first steps, and DFT finished it. No distortion of lower symmetry was looked for, except any that an order of spins or orbitals brings, so the crystal may be unstable against one.", "The hull is built from a list of measured and predicted phases of these elements, in the same method. Most of those were relaxed by a learned potential and then loosely by DFT, which in a few left the potential's cell as it was.", "In our tests the cohesive energies of 22 transition metals missed by 0.4 eV per atom on average, and a compound carries its elements' errors in proportion.", "The states at the Fermi level are averaged over about 0.1 eV.", "Our list of phases has no other structure of this formula, so none was compared.", "r²SCAN puts the magnetic metals Cr, Fe and Co too low in energy beside many of their compounds, so one that has been made can seem unstable, most of all where that element is among its competing phases. In our tests, the formation energies of CoSb, Co₂P, Zr₂Co, HfCo₂, FeGe, FeSi and Cr₃Si lay about 0.1 to 0.2 eV per atom above measured ones, but those of Pt's alloys with Cr or Fe (CrPt₃, FePt, FePt₃ and Fe₃Pt) lay about as far below."], "values": {"formation_energy_eV_per_atom": -0.84, "energy_above_hull_meV_per_atom": 168, "cohesive_energy_eV_per_atom": 4.92, "band_gap_eV": 0.0, "states_at_fermi_level_per_eV_per_atom": 0.48, "unenhanced_sommerfeld_coefficient_mJ_per_K2_per_mol_of_atoms": 1.13, "density_g_per_cm3": 6.94, "volume_Å3_per_atom": 12.77, "magnetic_order": "none", "dimensions_of_bonding": 3, "is_polar": false, "nearest_neighbours_Å": {"Co–P": 2.19, "Mn–P": 2.19, "Zr–P": 2.87}, "neighbours": {"Zr": "8 P at 2.87 Å, 4 Mn at 2.97 Å, 4 Co at 2.97 Å and 4 Zr at 3.72 Å [2 more P at 3.46 Å]", "Mn": "4 P at 2.19 Å, 4 Co at 2.63 Å and 4 Zr at 2.97 Å [MnP₄ tetrahedron, angles 106 to 116°]", "Co": "4 P at 2.19 Å, 4 Mn at 2.63 Å and 4 Zr at 2.97 Å [CoP₄ tetrahedron, angles 106 to 116°]", "P": "2 Mn at 2.19 Å, 2 Co at 2.19 Å, 1 P at 2.32 Å and 4 Zr at 2.87 Å"}, "shortest_distances_of_other_pairs_Å": {"Mn–Mn": 3.72, "Co–Co": 3.72}, "lowest_mixture_of_other_formulas": [{"formula": "MnCoP", "space_group": "Pnma", "share_of_atoms": 0.6, "formation_energy_eV_per_atom": -0.642, "structure_is_from": "the Materials Project"}, {"formula": "ZrP", "space_group": "P6_3/mmc", "share_of_atoms": 0.4, "formation_energy_eV_per_atom": -1.557, "structure_is_from": "the Materials Project"}], "energy_above_that_mixture_meV_per_atom": 168}, "structure": {"cell": {"a": 3.717, "c": 9.245}, "sites": [["Zr", "2a", 0, 0, 0], ["Mn", "2c", 0, 0.5, 0.25], ["Co", "2d", 0, 0.5, 0.75], ["P", "4e", 0, 0, 0.3744]], "relaxed_in": "r²SCAN", "before_relaxation": {"source": "a calculated one from the Alexandria database", "space_group": "I-4m2", "cell": {"a": 3.736, "c": 9.344}, "sites": [["Zr", "2a", 0, 0, 0], ["Mn", "2c", 0, 0.5, 0.25], ["Co", "2d", 0, 0.5, 0.75], ["P", "4e", 0, 0, 0.3754]]}}, "notes_on_the_results": {"notes": ["Through its 8 P, Zr shares faces with 4 Zr, edges with 4 Zr, 4 Mn and 4 Co, and corners with 8 Mn and 8 Co. Through its 4 P, Mn shares edges with 4 Zr and 4 Co, and corners with 8 Zr and 4 Mn (Mn–P–Mn 116°). Through its 4 P, Co shares edges with 4 Zr and 4 Mn, and corners with 8 Zr and 4 Co (Co–P–Co 116°).", "The formation energy is relative to ω-Zr (lower in r²SCAN than its usual form), antiferromagnetic δ-Mn (lower in r²SCAN than its usual form), ferromagnetic fcc Co (lower in r²SCAN than its usual form) and black P (measured enthalpies usually start from red P or else from white P, which lies higher).", "No lower state came from starting with parallel or opposed spins. The first, coarse run had moments, which died in the relaxation."]}, "run_times": {"relaxation_and_ground_state": ["The learned potential PET-OMat, first guess at the structure, which DFT may not use (5 atoms): 10 s on 4 vCPUs (AMD EPYC).", "r²SCAN single point, 13 runs: from 7 s (5 atoms, 147 k-points, spin-polarised) to 36 s (10 atoms, 288 k-points, spin-polarised, light settings) on 4 vCPUs (AMD EPYC), summing to 4.0 min.", "r²SCAN single point, 4 runs (spin-polarised, light settings): from 17 s (10 atoms, 432 k-points) to 39 s (20 atoms, 256 k-points) on 16 vCPUs (AMD EPYC), summing to 1.8 min.", "r²SCAN relaxation, 3 runs (5 atoms, spin-polarised): from 20 s (576 k-points, 6 steps) to 36 s (512 k-points, 8 steps) on 4 vCPUs (AMD EPYC), summing to 83 s.", "r²SCAN relaxation, 2 runs (10 atoms, 288 k-points, spin-polarised, 8 steps): 29 to 46 s each on 16 vCPUs (AMD EPYC).", "r²SCAN single point with band energies (5 atoms, 864 k-points, bands at 278 k-points): 17 s on 4 vCPUs (AMD EPYC).", "Together these used 72 vCPU-minutes."]}}